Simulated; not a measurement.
{"formula": "BaB2Se4", "space_group": "Cccm", "property": "self-trapping of a carrier as a small polaron", "of": {"carrier": "electron"}, "method": {"name": "r²SCAN+rVV10 supercell at one k-point, searched from several distortions in PBEsol, with the carrier's self-interaction avoided by taking its energy from an orbital of the distorted, neutral cell and its forces from a run with a twentieth of it", "program": "VASP 6.6.1, with our DFT code for the permittivities", "known_error": "In 34 cases in oxides and halides, of which only three were free holes, it agreed with measurement on whether a carrier traps itself."}, "notes": ["A starting distortion around a single atom was calculated for B and Ba, and for no other element.", "The remaining notes are on the crystal's structure and ground state.", "The crystal lies 16 meV per atom above another structure of this formula, one built by analogy with a form of BaB₂S₄, in space group Cc.", "The gap in r²SCAN+rVV10 is typically 20 to 30% too narrow, by our tests."], "structure": {"cell": {"a": 5.542, "b": 11.079, "c": 11.089}, "sites": [["Ba", "4a", 0, 0, 0.25], ["B", "8l", 0.0002, 0.2517, 0], ["Se", "8k", 0.25, 0.25, 0.1393], ["Se", "8l", 0.2495, 0.8894, 0]], "relaxed_in": "r²SCAN+rVV10", "starting_structure": "a calculated one, made by putting other elements into a structure from the Materials Project or the Crystallography Open Database and relaxing it with the learned potential PET-OMat"}, "values": {"trapping_energy_eV": 0.0}, "ground_state": {"method": "r²SCAN+rVV10", "program": "our DFT code", "energy_above_hull_meV_per_atom": 16, "magnetic_order": "none"}, "notes_on_the_results": {"notes": ["The supercell has 56 atoms, and its images lie 11.1 Å apart. In that cell, at one mean-value k-point, away from Γ, VASP relaxed three starting distortions with PBEsol, in which none bound the electron, and then the likeliest of them with r²SCAN+rVV10. In r²SCAN+rVV10, at that k-point, the undistorted cell's lowest empty orbital is 37% on B, 34% on Se and 29% on Ba, counting only what lies within spheres about the atoms, which would miss much of it if it is s-like.", "No self-trapped electron was found. From the likeliest starting structure it spread too far to count as localised in both functionals, even when the forces that it exerts on the atoms were artificially increased. So the trapping energy is given as 0. A large polaron, wider than the cell, isn't ruled out."]}, "run_times": {"this_property": ["Our DFT code, r²SCAN single point, 2 runs (14 atoms): 9 s (24 k-points) and 20 s (144 k-points) on 4 vCPUs (AMD EPYC).", "Our DFT code, r²SCAN single point with band energies (14 atoms, 24 k-points, bands at 56 k-points): 12 s on 16 vCPUs (AMD EPYC).", "Our DFT code, r²SCAN single point with band energies (14 atoms, 24 k-points, bands at 8 k-points): 13 s on 4 vCPUs (AMD EPYC).", "Our DFT code, r²SCAN DFPT Γ-point phonons, permittivity and Born charges with their ground state (14 atoms, 48 k-points, further k-points of its own for the field's response): 2.6 min on 16 vCPUs (Intel Xeon)."]}}